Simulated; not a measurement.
{"step": "CHCCCHCHO* + O* → CHCCCHCO* + OH*", "face": "Rh(100)", "about": "Part of a network of reactions for the thermal atomic layer deposition of Rh on itself. The slab was cut from the crystal at rev-vdW-DF2's lattice (a = 3.811 Å), and is 7.6 Å thick, with its lowest 60% of atoms held. In rev-vdW-DF2 its surface energy is 14% above that of the lowest face that was tried, (111). In rev-vdW-DF2's tests of this slab with Cl, CO and an adatom, a finer k-mesh than the energies' moved an energy of adsorption by up to 0.01 eV (0.6%), a wider cell (where the site was the same) by 0.007 eV (0.4%), and more held layers by 0.02 eV (1.1%), where the percentages are of those energies' mean size.", "method": "Plane-wave PAW DFT in our DFT code. rev-vdW-DF2 made the structures and vibrations, from starts that learned potentials proposed, and r²SCAN+rVV10, optB88-vdW and RPBE are single points on those structures. optB88-vdW is close kin to rev-vdW-DF2, so their agreement shows little, and RPBE has no dispersion, so it binds large fragments too weakly. A star marks what is adsorbed. Each fragment is alone in its cell on a clean face, where a film that grows is crowded and rough. Energies are electronic, with no zero-point energy unless they say so. The slab is Rh80, with its lowest 48 atoms held, in a cell of 1.16 nm² by 25 Å, with a dipole correction. Its k-mesh is 2×2 shifted for structures and 3×3 for energies, which are extrapolated from a Gaussian smearing of 0.2 eV. Each energy had a search for lower electronic states. rev-vdW-DF2's also tested for a magnet, and the other methods have spin only where it found one. Wavenumbers are with the slab held still, so by the reduced mass the stretch of a bond to one of its atoms is too low, by up to about half where that atom is much the lighter. Reactants and products are each at their lowest found, and apart, from runs that aren't among those timed here. Atoms count as bonded within 1.22 times the sum of their covalent radii plus 0.1 Å, and hollows of different stacking aren't told apart.", "search": "The learned potential PET-MAD began 18 scans and 40 guesses with the bonds half made, and refined the lowest, which it also tried at 24 other places. Another learned potential climbed from 32 copies of the lowest tops. DFT tried 3 of the lowest paths, and a lower one may exist. Moves between sites and conformers are taken to be faster than the step. One calculator jumped between all these structures, which is the likely cause of any warning on its trajectory's energy.", "known_errors": ["Against 15 barriers of small molecules on Ru, Rh, Ir and NiAl, derived from measurements (three are those of functionals that match molecular beams, one of them RPBE), the mean absolute error was 0.41 eV (46% of the mean size) in rev-vdW-DF2, 0.50 (55%) in r²SCAN+rVV10, 0.35 (39%) in optB88-vdW and 0.16 (18%) in RPBE. On average rev-vdW-DF2 put the 7 from the gas 0.56 eV (77%) too low, the 5 splittings on the surface 0.29 eV (31%) too low and the 3 recombinations 0.28 eV (22%) too high. In rev-vdW-DF2, 29 differences between them of over 0.2 eV (0.87 on average) were 58% off, and 86% had the right sign. So rev-vdW-DF2 missed our pass mark (0.2 eV and 25%, with differences under 50% off and 85% right in sign). RPBE met it. Trends between faces are barely tested. No measured case had a halogen, a precursor or a large ligand, or was on Mo or a silicide.", "A random 162 steps were searched again on PET-MAD alone, about three times as hard and from another seed. In rev-vdW-DF2 its top was over 0.1 eV lower (about 14% of a typical barrier) in 24, and that much higher in 11. Only 10 of the lower ones were converged saddles that lead to the products, and those were at most 0.5 eV lower.", "As a test of the program alone, VASP made r²SCAN+rVV10 single points on the same structures for 1099 steps of smaller fragments without spin. Its barriers differed from our DFT code's by a mean 0.004 eV (0.6% of their mean size), and by at most 0.03."], "outcome": "The top is a saddle that was converged on DFT's forces, with a negative curvature along its mode. DFT relaxations from its two sides gave the structures before and after it. Those could stop at 0.05 eV/Å, so either may be a shelf and no true minimum.", "top_above_the_reactants_eV": {"rev-vdW-DF2": 1.22, "r²SCAN+rVV10": 1.34, "optB88-vdW": 1.28, "RPBE": 1.28, "range": "0.12 eV, 9% of their mean size (0.12 eV without RPBE)"}, "reaction_energy_eV": {"rev-vdW-DF2": -0.44, "r²SCAN+rVV10": -0.48, "optB88-vdW": -0.38, "RPBE": -0.44, "range": "0.10 eV, 23% of their mean size (0.10 eV without RPBE)", "signs": "agree"}, "rates": {"about": "By transition-state theory, at kT/h over the highest in free energy of the top and the two sides, with no tunnelling, diffusion or count of equivalent paths. Where two fragments meet, a constant is per site, and is to be multiplied by both coverages. The adsorbate's atoms vibrate harmonically on a rigid slab, with imaginary modes and those under 50 cm⁻¹ raised to that, which understates the entropy of what is loosely bound.", "°C": [200, 300, 400], "forward": {"rev-vdW-DF2_zero_point_change_to_the_top_eV": -0.13, "rev-vdW-DF2_prefactor_over_the_top_at_300_°C_per_s": "2.3e+12", "log10_rate_constant_per_s": {"rev-vdW-DF2": [0.7, 2.8, 4.2], "r²SCAN+rVV10": [-0.5, 1.8, 3.4], "optB88-vdW": [0.1, 2.3, 3.8], "RPBE": [0.1, 2.2, 3.8], "range": [1.2, 1.0, 0.8], "range_without_RPBE": [1.2, 1.0, 0.8]}}, "backward": {"rev-vdW-DF2_zero_point_change_to_the_top_eV": -0.12, "rev-vdW-DF2_prefactor_over_the_top_at_300_°C_per_s": "3.1e+12", "log10_rate_constant_per_s": {"rev-vdW-DF2": [-3.9, -1.0, 1.0], "r²SCAN+rVV10": [-5.6, -2.5, -0.2], "optB88-vdW": [-4.0, -1.1, 0.9], "RPBE": [-4.7, -1.7, 0.4], "range": [1.7, 1.5, 1.2], "range_without_RPBE": [1.7, 1.5, 1.2]}}}, "in_rev-vdW-DF2": {"apart": {"CHCCCHCHO*": "C to 2 Rh (×3); C to 1 Rh (×2); O to 1 Rh", "O*": "O to 4 Rh", "CHCCCHCO*": "C to 2 Rh (×4); C to 1 Rh; O to 2 Rh", "OH*": "O to 2 Rh"}, "along_the_path": {"before": {"eV_against_the_top_on_the_structures_mesh": -0.97, "parting_C7–H8_Å": 1.1, "forming_H8–O10_Å": 2.52, "bonded": "C to 2 Rh (×3); C to 1 Rh (×2); O to 1 Rh; O to 2 Rh"}, "top": {"eV_against_the_top_on_the_structures_mesh": 0.0, "parting_C7–H8_Å": 1.4, "forming_H8–O10_Å": 1.21, "bonded": "C to 2 Rh (×4); C to 1 Rh; O to 1 Rh; O to 2 Rh"}, "after": {"eV_against_the_top_on_the_structures_mesh": -1.41, "parting_C7–H8_Å": 2.18, "forming_H8–O10_Å": 1.03, "bonded": "C to 2 Rh (×3); C to 3 Rh; C to 1 Rh; O to 2 Rh"}}, "at_the_top": {"bonds_to_the_slab_Å": {"C1–Rh(s)": [2.06, 2.07], "C3–Rh(s)": [2.18, 2.22], "C4–Rh(s)": [2.09, 2.1], "C5–Rh(s)": [2.27], "C7–Rh(s)": [2.2, 2.46], "O9–Rh(s)": [2.0], "O10–Rh(s)": [1.97, 2.01]}, "own_bonds_Å": {"C1–C3": 1.39, "C3–C4": 1.34, "C4–C5": 1.44, "C5–C7": 1.45, "C7–H8": 1.4, "C7–O9": 1.3, "H8–O10": 1.21}, "bader_charge_e": -1.31, "bader_charges_e": {"C1": -0.13, "C3": -0.26, "C4": -0.16, "C5": -0.03, "C7": 0.45, "O9": -0.97, "O10": -0.84}, "work_function_eV": {"clean": 5.37, "with_it": 5.09}, "d_band_centre_of_the_bonded_atoms_when_clean_eV": -1.69, "largest_move_of_a_slab_atom_Å": 0.18, "wavenumbers_cm-1": "1410i 140 179 233 278 314 326 349 356 365 378 385 433 483 504 532 667 687 751 807 965 973 1107 1144 1242 1259 1363 1674 3030 3070", "structure_Å": "C1 0.00 0.00 1.55; H2 0.00 -0.63 2.45; C3 -0.05 1.38 1.52; C4 -0.09 2.72 1.64; C5 -0.76 3.92 2.07; H6 -1.62 3.85 2.74; C7 -0.01 5.16 1.95; H8 -0.24 6.54 1.91; O9 1.29 5.14 1.98; O10 -0.05 7.66 1.51; Rh(s) -1.36 -0.36 0.03; Rh(s) 1.37 -0.35 0.05; Rh(s) -1.42 2.33 0.06; Rh(s) 1.35 2.36 0.16; Rh(s) -1.30 5.03 0.17; Rh(s) 1.49 5.03 0.00; Rh(s) -1.41 7.74 0.08; Rh(s) 1.40 7.75 0.11"}}, "run_times": ["a search for a fragment's poses with the learned potential PET-MAD (89 atoms): 670 s on 16 vCPUs (AMD EPYC).", "a search for a step's saddles with the learned potential PET-MAD (90 atoms): 3,677 s on 16 vCPUs (Intel Xeon).", "rev-vdW-DF2 search for a saddle and its ends in our DFT code, with the learned potential PET-MAD choosing the steps (90 atoms): 3,031 s on 16 vCPUs (Intel Xeon).", "rev-vdW-DF2 relaxation of a slab in our DFT code (80 atoms): 67 s on 16 vCPUs (Intel Xeon).", "rev-vdW-DF2 single point on a slab in our DFT code, with a search for lower electronic states, 3 runs (80 to 90 atoms): 36 to 509 s each on 16 vCPUs (AMD EPYC).", "r²SCAN+rVV10 single point on a slab in our DFT code, with a search for lower electronic states, 2 runs (80 to 90 atoms): 157 to 333 s each on 16 vCPUs (AMD EPYC).", "optB88-vdW single point on a slab in our DFT code, with a search for lower electronic states, 2 runs (80 to 90 atoms): 114 to 129 s each on 16 vCPUs (AMD EPYC, Intel Xeon).", "RPBE single point on a slab in our DFT code, with a search for lower electronic states, 2 runs (80 to 90 atoms): 84 to 153 s each on 16 vCPUs (Intel Xeon).", "searches for saddles and their ends with a learned potential, and not DFT (90 atoms): 18 s on one shared H100.", "rev-vdW-DF2 force constants of an adsorbate by finite differences in our DFT code, 2 runs (90 atoms): 705 to 794 s each on 16 vCPUs (AMD EPYC)."]}